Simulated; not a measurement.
{"formula": "Ti2Ga", "space_group": "P-3m1", "property": "relaxed structure and ground state", "method": {"name": "r²SCANh", "program": "dft", "in_general": "The crystal is relaxed with density functional theory in a plane-wave PAW code, using r²SCANh, a hybrid of r²SCAN with a tenth of exact exchange, with spin. DFT starts from a learned potential's guess (PET-MAD or PET-OMat) where that lies near the starting structure, and from the starting structure too where the guess goes far. A few collinear magnetic orders are tried wherever a moment survives, and the relaxation keeps the starting symmetry unless such an order lowers it. All this is at 0 K, for perfectly ordered crystals, without zero-point energy, spin–orbit coupling, a Hubbard U or long-range dispersion forces. Here r²SCAN relaxes each crystal first and searches its magnetic orders. r²SCANh then relaxes it again on a coarser k-mesh, and its energy is corrected to the usual mesh by the change that r²SCAN shows between the two. That leaves an error of about 2 meV per atom in an insulator, and up to 20 in a metal. Where both functionals give a crystal no moments and a gap of over 0.15 eV, and r²SCAN shows that the coarser mesh displaces its structure, that is corrected in the same way.", "caveats": ["In a magnetic alloy or element, r²SCANh has several states of the d orbitals, and one of lower symmetry may lie below this one. In our tests in HSE06 one did in four of eight such metals, by 0.04 to 0.21 eV per atom."]}, "notes": ["In a magnetic alloy or element, r²SCANh has several states of the d orbitals, and one of lower symmetry may lie below this one. In our tests in HSE06 one did in four of eight such metals, by 0.04 to 0.21 eV per atom.", "r²SCANh began from r²SCAN's result, and ran on a coarser k-mesh. Its energy is corrected to the usual mesh by the change that r²SCAN shows between the two, which in a metal leaves it uncertain by 5 to 20 meV per atom."], "values": {"volume_Å3_per_atom": 16.18, "density_g_per_cm3": 5.66, "formation_energy_eV_per_atom": -0.486, "band_gap_eV": 0.0, "magnetic_order": "ferrimagnetic", "net_spin_moment_μB_per_formula_unit": 0.8, "largest_atomic_spin_moment_μB": 1.36}, "structure": {"cell": {"a": 4.515, "c": 5.501}, "sites": [["Ti", "1a", 0, 0, 0], ["Ti", "1b", 0, 0, 0.5], ["Ti", "2d", "1/3", "2/3", 0.2306], ["Ga", "2d", "1/3", "2/3", 0.7339]], "relaxed_in": "r²SCANh", "starting_structure": "a measured one from the Crystallography Open Database", "before_relaxation": {"space_group": "P6_3/mmc", "cell": {"a": 4.51, "c": 5.5}, "sites": [["Ti", "2a", 0, 0, 0], ["Ti", "2c", "1/3", "2/3", 0.25], ["Ga", "2d", "1/3", "2/3", 0.75]]}}, "measured": ["Measured at an unlisted temperature, in space group P6_3/mmc: a = 4.510 Å and c = 5.500 Å (Poroshkovaya Metallurgiya, page 90, 1983; COD 1522382). The relaxed volume is 0.2% larger. The relaxed crystal is less symmetric than the measured one: its atoms are displaced by up to 0.11 Å."], "notes_on_the_results": {"notes": ["Relaxed Ti₂Ga: space group P-3m1, 6 atoms in the primitive cell, 16.18 Å³ per atom, 5.66 g/cm³", "The crystal began in space group P6_3/mmc with 6 atoms in the primitive cell, and lost some of that symmetry.", "Neighbours: Ti1 has 8 Ti (2 at 2.75 and 6 at 2.90 Å) and 6 Ga at 2.99 Å. Ti2 has 8 Ti (2 at 2.75 and 6 at 3.00 Å) and 6 Ga at 2.91 Å. Ti3 has 5 Ga (3 at 2.61, 1 at 2.73 and 1 at 2.77 Å) and 6 Ti (3 at 2.90 and 3 at 3.00 Å). Ga has 11 Ti at 2.61 to 2.99 Å. The shortest Ga–Ga distance is 3.66 Å.", "Formation energy: −0.486 eV per atom, from ω-Ti (space group P6/mmm, ferrimagnetic in the lowest state that our search found in r²SCANh, unlike the real metal; r²SCANh puts this form 41 meV per atom lower than hcp Ti) and α-Ga (space group Cmce).", "Magnetism: ferrimagnetic, with a net moment of 0.80 μB per formula unit (μ₀M = 0.191 T). The moments within atomic spheres, whose radii are about 0.4 of each atom's shortest bond and so grow with it, are Ti1 1.36, Ti2 −0.53, Ti3 0.18 μB. This order is the lowest that a search in r²SCAN found from six collinear starts. In r²SCAN itself, the best order with opposed spins lies 36 meV per magnetic atom above parallel spins.", "r²SCAN had relaxed the crystal to 16.12 Å³ per atom.", "Band gap (r²SCANh): none, so it is a metal."]}, "run_times": {"this_calculation": ["r²SCAN single point, 17 runs (6 atoms): from 3 s (448 k-points, light settings) to 46 s (1,296 k-points, spin-polarised) on 4 vCPUs (AMD EPYC), summing to 2.9 min.", "r²SCAN single point, 7 runs (spin-polarised): from 7 s (12 atoms, 224 k-points, light settings) to 66 s (24 atoms, 252 k-points) on 16 vCPUs, summing to 3.0 min.", "r²SCAN relaxation (6 atoms, 448 k-points, 5 steps): 8 s on 4 vCPUs (AMD EPYC).", "r²SCAN relaxation, 3 runs (spin-polarised): from 8 s (6 atoms, 448 k-points, 6 steps) to 38 s (24 atoms, 96 k-points, 5 steps) on 16 vCPUs (AMD EPYC), summing to 70 s.", "r²SCAN single point, 2 runs (12 atoms, spin-polarised): 22 s (648 k-points) and 40 s (256 k-points, light settings) on 16 vCPUs (AMD EPYC).", "r²SCAN single point (12 atoms, 243 k-points, spin-polarised, light settings): 64 s on 4 vCPUs (AMD EPYC).", "r²SCAN relaxation (12 atoms, 648 k-points, spin-polarised, 4 steps): 65 s on 16 vCPUs (AMD EPYC).", "r²SCANh single point, 4 runs (spin-polarised): from 3.0 min (6 atoms, 144 k-points) to 15 min (12 atoms, 72 k-points) on 16 vCPUs, summing to 38 min.", "r²SCANh single point, with its SCF unconverged (12 atoms, 72 k-points, spin-polarised): 3.6 min on 16 vCPUs (Intel Xeon).", "r²SCANh relaxation (6 atoms, 144 k-points, spin-polarised, 7 steps): 6.4 min on 16 vCPUs (Intel Xeon).", "r²SCANh relaxation, with its SCF unconverged, 2 runs (12 atoms, 72 k-points, spin-polarised): 1.7 to 3.5 min each on 16 vCPUs (AMD EPYC).", "Together these used 16 vCPU-hours."]}}